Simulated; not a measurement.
{"formula": "Eu2MgNpO6", "space_group": "C2/m", "property": "Mössbauer parameters", "of": {"nucleus": "237Np"}, "method": {"name": "r²SCAN", "program": "dft", "known_error": "In our tests its isomer shifts missed 6 measured ones by 6 mm/s on average, of a range of 92."}, "notes": ["The parameters are for atoms at rest. They are calculated with harder PAW data than usual. Velocities are for the γ ray of 59.54 keV. They are calculated without the U, on the structure and in the magnetic order that r²SCAN+U gave. The coupling is eQVzz, for the ground level's tabulated quadrupole moment Q of +3886 mb (Stone, IAEA, INDC(NDS)-0833, 2021).", "The isomer shift is against NpAl₂, from the density at the nucleus by a straight line that is fitted to the measured shifts of 6 sites. So few sites, of which only one is in a metal, make the known error itself unsure. The one of Np(VI) was missed by 16 mm/s when it was left out of the fit. We haven't compared this nucleus's calculated couplings with measured ones.", "Spin–orbit coupling is left out, which can move the gradients at and beside Eu and Np. In our tests it moved some heavy elements' by next to nothing, and Bi's in Bi₂Se₃ by over half.", "The gradients are those of the magnetic state, whose order, uneven filling of the orbitals or slight distortion can give a site a gradient or an asymmetry that the structure's symmetry forbids.", "The remaining notes are on the crystal's structure and ground state.", "One compound that might be among its lowest competing phases, Eu₄Np₃O₁₂ (structure by analogy, space group P1, with 19 atoms in its primitive cell), went uncalculated, so the energy above the hull may be too low.", "r²SCAN can make the volume of a compound of divalent Eu 5% too small. It also binds trivalent Eu too weakly, by about 0.6 eV for each Eu atom beyond its usual error, in our test against measurement.", "The ground state's moments on neptunium are the spins alone, without the orbital moments that spin–orbit coupling brings. The real moments on neptunium, and their order, may be quite different, or they may vanish.", "r²SCAN+U can choose the wrong magnetic order, or give one to a crystal that really has none."], "caution": "The crystal's structure or ground state is in some doubt; see the notes after the results.", "values": {"sites": {"Np": {"isomer_shift_mm_per_s": -41, "quadrupole_coupling_mm_per_s": null}}}, "structure": {"cell": {"a": 9.824, "b": 5.713, "c": 5.805, "beta": 123.44}, "sites": [["Eu", "4i", 0.2566, 0, 0.7864], ["Mg", "2a", 0, 0, 0], ["Np", "2d", 0, 0.5, 0.5], ["O", "4i", 0.2553, 0, 0.3678], ["O", "8j", 0.0665, 0.2472, 0.8232]], "relaxed_in": "r²SCAN+U (U = 1 eV on Np)", "starting_structure": "a calculated one from the Open Quantum Materials Database"}, "ground_state": {"method": "r²SCAN+U", "program": "dft", "energy_above_hull_meV_per_atom": 76, "magnetic_order": "ferromagnetic", "kind_of_order_is_decided_in_this_method": false}, "notes_on_the_results": {"notes": ["At Np the calculation gives a quadrupole coupling eQVzz of −58.82 mm/s, from Vzz = −30.1 at 73° to its shortest bond (to O) and η = 0.10, with Vzz in 10²¹ V/m².", "No quadrupole coupling is given as a value, since the f shell may be partly filled, and this calculation can't be relied on for which of its orbitals are filled.", "No hyperfine field is given, since at Np it usually comes mostly from the 5f electrons' orbital moment, which needs spin–orbit coupling.", "The remaining notes are on the crystal's structure and ground state.", "The crystal's relaxation moved far from the starting structure.", "The crystal's relaxation began in space group I4/m with 10 atoms in the primitive cell, and didn't keep that symmetry.", "Its Eu has a moment of about 6 μB, which marks it as trivalent, or nearly so. The real trivalent ion has no moment in its ground state, since its orbital moment, which is left out here, cancels its spin. r²SCAN+U also puts its one empty majority-spin 4f level at or just above the Fermi level, which closes any real gap or makes it far too narrow.", "The magnetic order is undecided, since the lowest states are too close to rank with confidence.", "The electrons with a U may settle in several states, and this is the lowest that a search found in this cell. An order of f orbitals can distort a crystal far more here than it really does.", "r²SCAN puts europium's filled 4f states too high, which often closes a gap, and then makes its magnetic order unreliable. In that functional the crystal's electrons nearly fill whole bands, so the real one may well be a semiconductor."]}, "run_times": {"this_property": ["r²SCAN single point (10 atoms, 4×4×4 k-mesh, spin-polarised): 4.5 min on 4 vCPUs (Intel Xeon).", "r²SCAN single point (10 atoms, 9×9×9 k-mesh, spin-polarised): 11 min on 32 vCPUs (Intel Xeon).", "r²SCAN single point with electric field gradients (10 atoms, 3,150 k-points, spin-polarised, 800 eV cutoff): 46 min on 32 vCPUs (Intel Xeon).", "r²SCAN single point with electric field gradients (10 atoms, 11×11×11 k-mesh, spin-polarised, 800 eV cutoff): 39 min on 16 vCPUs (Intel Xeon).", "Together these used 41 vCPU-hours."]}}